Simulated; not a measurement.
{"property": "hyperfine couplings of a paramagnetic defect, as ESR and ENDOR would see them", "host": "wurtzite GaN", "formula": "GaN", "defect": "Be on a site of Ga next to Zn on a site of Ga", "symbol": "Be_Ga–Zn_Ga", "charge": -1, "spin_S": "1/2", "method": "Every coupling is calculated by DFT, and not measured, in the plane-wave PAW program VASP 6.6.1 (a patched build), with the tensors as in Szász, Hornos, Marsman and Gali (Phys. Rev. B 88, 075202). Each is under its method's name: the screened hybrid HSE06; DD-PBE0, an unscreened hybrid with a share of 1/ε∞ = 0.184 of exact exchange (with ε∞ from r²SCAN in our DFT code); the meta-GGA r²SCAN; or the GGA PBEsol. With less exact exchange a trapped carrier tends to spread further. The cell has 156 sites, on r²SCAN's lattice from our DFT code, with the Γ point alone, a cutoff of 405 eV and the PAW files Be_sv, Ga_d_GW, N and Zn_GW. The starting structure and the spin came from an earlier search over sites, shapes and spins, in r²SCAN and HSE06 in our DFT code. HSE06 relaxed it at that spin, aiming at forces under 0.05 eV/Å. Each method was then made self-consistent at that one structure and spin, from HSE06's orbitals. To show the one k-point's error, which is probably smaller in the hybrids, PBEsol was also run on a 2×2×2 Monkhorst–Pack mesh. The contact term includes VASP's perturbative term for the core's polarisation at N, which VASP finds with a GGA's potential in every method. It leaves out the frozen core's polarisation at Ga and Zn. The calculation is scalar-relativistic, with no spin–orbit coupling, and so has no g shift and no orbital term. It has no vibrations either. Nuclear spins, moments and abundances are from EasySpin's table, after Stone (IAEA INDC(NDS)-0658 and 0650). For Zn the quadrupole moment is from Stone's later table (INDC(NDS)-0833).", "lab_check": "For nuclei other than transition-metal guests' own, the method passed its check against 73 measured couplings of 45 centres: HSE06's median error in a coupling's size was 7%, with 65 within 30%. DD-PBE0's was 7%, r²SCAN's 10% and PBEsol's 19%. HSE06's median error in 16 measured quadrupole couplings' sizes was 8%, and 58 of 71 centres had the point group of their source's model. Signs weren't checked, and many of the measured values were read from abstracts or from others' tables. Another 8 measured centres have no finished calculation.", "known_error": "In tests in HSE06 on a few centres, the largest coupling of the atom with the most spin changed by up to 7% in a cell twice as large (5 centres, in SiC, AlN, Si₃N₄ and HfO₂), by up to 3% with a higher cutoff and finer grids (9 centres), and by under 1% when relaxed further (10). In the first two of those tests, weaker couplings changed by up to 11% and 6%. All of those were at the Γ point. For five more centres in smaller cells of InGaZnO₄, In₂O₃ and ZnO, three of them at a mean-value point, the higher cutoff and finer grids changed none by over 4%. In narrower gaps the spin reaches further, and the errors are larger: for Se⁺ in Si, in PBEsol, 512 sites on a mesh changed the nearest Si's coupling by about 20%, and a weaker one by over a factor of two. Each PAW file was tested on a few small radicals or free ions, against all-electron X2C in PySCF in the same functional, with the coupling's operator by our own code. Each isotope below has VASP's error in a for the worst test with s-like spin, and for the worst with pure p or d spin, whose a comes from polarisation alone, where there was such a test. Those errors are percentages of the all-electron HSE06 value, and a positive one lies on the side away from zero. With p or d spin, much of r²SCAN's and PBEsol's difference from HSE06 in a is this error in the core's treatment, so b and the atoms' spins compare the functionals more fairly. The field gradients weren't tested in that way. Quadrupole couplings of B, Zn, Ga, Ge and In may be somewhat off. Searching 61 defects again, with three times the random moves, found a lower state at 7 of their 183 stable charges (4%).", "definitions": "Couplings are for H = S·A·I, with the state's whole spin S, and include the sign of the isotope's magnetic moment. The isotropic part a is the contact term. The axial part b is half of the dipolar principal value of largest size, so an axial tensor has a + 2b along its axis and a − b across it. At g = 2, 28.0 MHz splits a line by 1 mT. Vzz is the electric field gradient's principal value of largest size, and η is |Vxx − Vyy|/|Vzz|. In the methods other than HSE06, b and Vzz are from the principal values whose axes lie nearest to HSE06's. An atom's spin is the net spin, in electrons, of all the space that is nearer to it than to any other atom, so a vacancy's is shared among its neighbours. The parts by angular momentum are those within its PAW sphere, which misses much of a diffuse orbital and can take in some of a neighbour's. Places are in Å from the defect's middle. They and the axes are in the Cartesian frame of the primitive cell below. A small v is a vacancy.", "notes": ["The quadrupole coupling of Be may be somewhat too large, through its PAW file.", "In r²SCAN the a of Be is a little rough. "], "structure_in_HSE06": {"in_words": "One Be lies on a 4-fold site of Ga, with 4 N at 1.80 to 1.83 Å. One Zn lies on a 4-fold site of Ga, with 4 N at 1.97 to 2.30 Å. Those two atoms are 3.31 Å apart.", "atoms_as_element_x_y_z_spin": ["Be -0.84 -1.43 -0.01 0.00", "Zn 0.84 1.43 0.01 0.04", "N 0.63 -2.24 -0.64 0.00", "N -0.86 -1.38 1.80 0.00", "N -1.00 0.24 -0.69 0.69", "N -2.36 -2.23 -0.65 0.07", "N 2.37 0.42 -0.71 0.03", "N 0.72 1.38 1.98 0.04", "N 0.71 3.28 -0.71 0.03"]}, "spin_on_all_atoms_by_element": {"HSE06": {"Be": 0.0, "Ga": -0.01, "N": 0.97, "Zn": 0.04}, "DD-PBE0": {"Be": 0.0, "Ga": 0.0, "N": 0.97, "Zn": 0.04}, "r²SCAN": {"Be": -0.01, "Ga": -0.01, "N": 0.97, "Zn": 0.04}, "PBEsol": {"Be": 0.0, "Ga": 0.01, "N": 0.95, "Zn": 0.04}, "PBEsol on the mesh": {"Be": 0.0, "Ga": 0.02, "N": 0.94, "Zn": 0.05}}, "isotopes": {"⁶⁷Zn": {"I": "5/2", "γ/2π_MHz/T": 2.669, "Q_barn": 0.122, "natural_abundance_percent": 4.1, "tests_on_radicals": {"with s-like spin": {"all_electron_a_in_HSE06_MHz": 577, "VASP's_error_percent": {"HSE06": -2, "r²SCAN": -1, "PBEsol": 0}}, "VASP's_error_in_b_in_HSE06_percent": 3}}, "⁹Be": {"I": "3/2", "γ/2π_MHz/T": -5.983, "Q_barn": 0.0529, "natural_abundance_percent": 100.0, "tests_on_radicals": {"with s-like spin": {"all_electron_a_in_HSE06_MHz": -180, "VASP's_error_percent": {"HSE06": 0, "r²SCAN": -8, "PBEsol": 1}}, "VASP's_error_in_b_in_HSE06_percent": -4}}, "⁶⁹Ga": {"I": "3/2", "γ/2π_MHz/T": 10.248, "Q_barn": 0.171, "natural_abundance_percent": 60.108, "tests_on_radicals": {"with s-like spin": {"all_electron_a_in_HSE06_MHz": 1783, "VASP's_error_percent": {"HSE06": -1, "r²SCAN": -3, "PBEsol": 0}}, "with pure p spin": {"all_electron_a_in_HSE06_MHz": -310, "VASP's_error_percent": {"HSE06": 22, "r²SCAN": 31, "PBEsol": 5}}, "VASP's_error_in_b_in_HSE06_percent": -2}}, "¹⁴N": {"I": "1", "γ/2π_MHz/T": 3.078, "Q_barn": 0.02044, "natural_abundance_percent": 99.632, "tests_on_radicals": {"with s-like spin": {"all_electron_a_in_HSE06_MHz": 127, "VASP's_error_percent": {"HSE06": 2, "r²SCAN": 13, "PBEsol": 5}}, "with pure p spin": {"all_electron_a_in_HSE06_MHz": 26.2, "VASP's_error_percent": {"HSE06": 6, "r²SCAN": 67, "PBEsol": 22}}, "VASP's_error_in_b_in_HSE06_percent": 3}}}, "about_the_shells": "No symmetry was imposed on the runs. The approximate point group has those of the crystal's operations that keep the nearby atoms within 0.07 Å (0.2 Å in a flexible network, if its bonds match), and the main spins and their couplings within 15%, in HSE06 or on a mesh if one was run. Spins and tensors are averaged over it, since the supercell and its k-point often have less symmetry than the defect. Where they split like nuclei by more than that, the group found is too low. A shell is the nuclei of one element that lie about as far from the defect's middle and whose principal values match within about 5% of the largest, by symmetry or by chance. Its values are their mean, and its place, neighbours and axis are those of one of them. Only the defect's own atoms, those with the most spin and the most strongly coupled are given, and none that lies nearly as close to the defect's image in the next cell. The values are for one frozen structure, whose spin can be gathered on fewer atoms than ESR finds. A real centre that hops or tunnels between like distortions shows their average, and one on another of the host's sites may differ.", "approximate_point_group": "C1", "shells": [{"nucleus": "⁶⁷Zn", "count": 1, "role": "the defect's own", "place_Å": "0.84 1.43 0.01", "from_the_nearest_atom_with_the_most_spin_Å": 2.3, "neighbours": "4 N at 1.97 to 2.30 Å", "spin_on_each_atom": {"HSE06": 0.04, "DD-PBE0": 0.041, "r²SCAN": 0.04, "PBEsol": 0.042, "PBEsol on the mesh": 0.046}, "spin_in_its_sphere_in_HSE06": {"s": -0.01, "p": 0.017, "d": 0.027}, "isotropic_a_MHz": {"HSE06": -44.6, "DD-PBE0": -42.8, "r²SCAN": -44.2, "PBEsol": -21.2, "PBEsol on the mesh": -22.7}, "axial_b_MHz": {"HSE06": 6.86, "DD-PBE0": 6.89, "r²SCAN": 6.79, "PBEsol": 5.93, "PBEsol on the mesh": 6.47}, "principal_values_in_HSE06_MHz": [-51.7, -51.2, -30.9], "axis_of_b_in_HSE06": "0.82 0.48 0.33", "quadrupole_coupling_eQVzz/h_MHz": {"HSE06": 41.7, "DD-PBE0": 41.0, "r²SCAN": 39.5, "PBEsol": 35.3, "PBEsol on the mesh": 36.6}, "η_in_HSE06": 0.07}, {"nucleus": "⁹Be", "count": 1, "role": "the defect's own", "place_Å": "-0.84 -1.43 -0.01", "from_the_nearest_atom_with_the_most_spin_Å": 1.81, "neighbours": "4 N at 1.80 to 1.83 Å", "spin_on_each_atom": {"HSE06": -0.004, "DD-PBE0": -0.003, "r²SCAN": -0.005, "PBEsol": 0.001, "PBEsol on the mesh": 0.0}, "spin_in_its_sphere_in_HSE06": {"s": -0.003, "p": -0.004}, "isotropic_a_MHz": {"HSE06": 3.96, "DD-PBE0": 3.76, "r²SCAN": 4.26, "PBEsol": 2.48, "PBEsol on the mesh": 2.59}, "axial_b_MHz": {"HSE06": -0.98, "DD-PBE0": -0.91, "r²SCAN": -0.8, "PBEsol": -0.56, "PBEsol on the mesh": -0.6}, "principal_values_in_HSE06_MHz": [5.22, 4.65, 1.99], "axis_of_b_in_HSE06": "-0.13 0.91 -0.40", "quadrupole_coupling_eQVzz/h_MHz": {"HSE06": 0.28, "DD-PBE0": 0.27, "r²SCAN": 0.25, "PBEsol": 0.23, "PBEsol on the mesh": 0.24}, "η_in_HSE06": 0.42}, {"nucleus": "⁶⁹Ga", "count": 1, "place_Å": "-2.45 1.37 -0.03", "from_the_nearest_atom_with_the_most_spin_Å": 1.95, "neighbours": "4 N at 1.94 to 1.95 Å", "spin_on_each_atom": {"HSE06": -0.005, "DD-PBE0": -0.004, "r²SCAN": -0.005, "PBEsol": -0.001, "PBEsol on the mesh": -0.001}, "spin_in_its_sphere_in_HSE06": {"s": -0.006, "p": -0.01, "d": 0.009}, "isotropic_a_MHz": {"HSE06": -101, "DD-PBE0": -95.7, "r²SCAN": -97.8, "PBEsol": -70.6, "PBEsol on the mesh": -73.9}, "axial_b_MHz": {"HSE06": -1.04, "DD-PBE0": -1.2, "r²SCAN": -1.17, "PBEsol": -1.66, "PBEsol on the mesh": -1.81}, "principal_values_in_HSE06_MHz": [-104, -101, -100], "axis_of_b_in_HSE06": "-0.26 -0.28 0.92", "quadrupole_coupling_eQVzz/h_MHz": {"HSE06": 6.54, "DD-PBE0": 6.53, "r²SCAN": 6.46, "PBEsol": 6.86, "PBEsol on the mesh": 6.69}, "η_in_HSE06": 0.8}, {"nucleus": "⁶⁹Ga", "count": 1, "place_Å": "-0.86 0.44 -2.63", "from_the_nearest_atom_with_the_most_spin_Å": 1.96, "neighbours": "4 N at 1.93 to 1.96 Å", "spin_on_each_atom": {"HSE06": -0.004, "DD-PBE0": -0.003, "r²SCAN": -0.004, "PBEsol": 0.0, "PBEsol on the mesh": 0.0}, "spin_in_its_sphere_in_HSE06": {"s": -0.005, "p": -0.01, "d": 0.009}, "isotropic_a_MHz": {"HSE06": -95.7, "DD-PBE0": -90.6, "r²SCAN": -93.6, "PBEsol": -67.6, "PBEsol on the mesh": -69.9}, "axial_b_MHz": {"HSE06": 2.63, "DD-PBE0": 2.57, "r²SCAN": 2.4, "PBEsol": 2.42, "PBEsol on the mesh": 2.49}, "principal_values_in_HSE06_MHz": [-99.6, -97.1, -90.5], "axis_of_b_in_HSE06": "0.69 0.41 -0.60", "quadrupole_coupling_eQVzz/h_MHz": {"HSE06": 6.32, "DD-PBE0": 6.02, "r²SCAN": 5.61, "PBEsol": 5.88, "PBEsol on the mesh": 5.82}, "η_in_HSE06": 0.83}, {"nucleus": "¹⁴N", "count": 1, "role": "the one with the most spin in HSE06", "place_Å": "-1.00 0.24 -0.69", "neighbours": "1 Be at 1.81 Å, 2 Ga at 1.95 to 1.96 Å and 1 Zn at 2.30 Å", "spin_on_each_atom": {"HSE06": 0.688, "DD-PBE0": 0.646, "r²SCAN": 0.593, "PBEsol": 0.436, "PBEsol on the mesh": 0.469}, "spin_in_its_sphere_in_HSE06": {"s": 0.017, "p": 0.451}, "isotropic_a_MHz": {"HSE06": 21.8, "DD-PBE0": 19.4, "r²SCAN": 38.8, "PBEsol": 12.4, "PBEsol on the mesh": 13.1}, "core's_part_of_a_in_HSE06_MHz": -32.6, "axial_b_MHz": {"HSE06": 32.0, "DD-PBE0": 30.3, "r²SCAN": 28.3, "PBEsol": 20.2, "PBEsol on the mesh": 21.6}, "principal_values_in_HSE06_MHz": [85.8, -10.4, -9.98], "axis_of_b_in_HSE06": "0.80 0.54 0.28", "quadrupole_coupling_eQVzz/h_MHz": {"HSE06": 4.79, "DD-PBE0": 4.49, "r²SCAN": 4.02, "PBEsol": 2.76, "PBEsol on the mesh": 3.04}, "η_in_HSE06": 0.25}, {"nucleus": "¹⁴N", "count": 1, "place_Å": "-2.36 -2.23 -0.65", "from_the_nearest_atom_with_the_most_spin_Å": 2.82, "neighbours": "1 Be at 1.83 Å and 3 Ga at 1.94 to 1.95 Å", "spin_on_each_atom": {"HSE06": 0.073, "DD-PBE0": 0.08, "r²SCAN": 0.084, "PBEsol": 0.087, "PBEsol on the mesh": 0.089}, "spin_in_its_sphere_in_HSE06": {"s": 0.005, "p": 0.053}, "isotropic_a_MHz": {"HSE06": 11.5, "DD-PBE0": 11.1, "r²SCAN": 13.1, "PBEsol": 9.49, "PBEsol on the mesh": 9.9}, "core's_part_of_a_in_HSE06_MHz": -3.76, "axial_b_MHz": {"HSE06": 3.9, "DD-PBE0": 4.19, "r²SCAN": 4.39, "PBEsol": 4.38, "PBEsol on the mesh": 4.41}, "principal_values_in_HSE06_MHz": [19.3, 7.61, 7.55], "axis_of_b_in_HSE06": "0.56 0.83 0.04", "quadrupole_coupling_eQVzz/h_MHz": {"HSE06": -0.65, "DD-PBE0": -0.63, "r²SCAN": -0.63, "PBEsol": -0.53, "PBEsol on the mesh": -0.56}, "η_in_HSE06": 0.5}, {"nucleus": "⁶⁹Ga", "count": 1, "place_Å": "-3.98 -1.37 -0.05", "from_the_nearest_atom_with_the_most_spin_Å": 3.45, "neighbours": "4 N at 1.94 to 1.97 Å", "spin_on_each_atom": {"HSE06": -0.002, "DD-PBE0": -0.002, "r²SCAN": -0.002, "PBEsol": -0.001, "PBEsol on the mesh": -0.001}, "spin_in_its_sphere_in_HSE06": {"s": -0.001, "p": -0.001, "d": 0.001}, "isotropic_a_MHz": {"HSE06": -15.1, "DD-PBE0": -16.1, "r²SCAN": -20.4, "PBEsol": -19.4, "PBEsol on the mesh": -19.4}, "axial_b_MHz": {"HSE06": 0.51, "DD-PBE0": 0.5, "r²SCAN": 0.57, "PBEsol": 0.56, "PBEsol on the mesh": 0.53}, "principal_values_in_HSE06_MHz": [-15.8, -15.4, -14.1], "axis_of_b_in_HSE06": "0.80 0.57 -0.17", "quadrupole_coupling_eQVzz/h_MHz": {"HSE06": -10.1, "DD-PBE0": -9.89, "r²SCAN": -9.77, "PBEsol": -9.53, "PBEsol on the mesh": -9.42}, "η_in_HSE06": 0.51}, {"nucleus": "⁶⁹Ga", "count": 1, "place_Å": "-2.42 -4.08 -0.05", "from_the_nearest_atom_with_the_most_spin_Å": 4.59, "neighbours": "4 N at 1.95 to 1.97 Å", "spin_on_each_atom": {"HSE06": 0.006, "DD-PBE0": 0.006, "r²SCAN": 0.006, "PBEsol": 0.006, "PBEsol on the mesh": 0.007}, "spin_in_its_sphere_in_HSE06": {"p": 0.006, "d": 0.002}, "isotropic_a_MHz": {"PBEsol": 1.97, "PBEsol on the mesh": 7.15}, "axial_b_MHz": {"HSE06": 4.44, "DD-PBE0": 4.74, "r²SCAN": 4.8, "PBEsol": 4.6, "PBEsol on the mesh": 4.79}, "principal_values_in_HSE06_MHz": [13.4, 0.1, -0.01], "axis_of_b_in_HSE06": "-0.06 0.94 -0.35", "quadrupole_coupling_eQVzz/h_MHz": {"HSE06": 6.07, "DD-PBE0": 5.96, "r²SCAN": 5.98, "PBEsol": 6.23, "PBEsol on the mesh": 5.98}, "η_in_HSE06": 0.98}], "agreement_between_methods": {"about": "Each is against HSE06. The overlap is 1 − Σ|s − s′|/Σ(|s| + |s′|) over all atoms, and is 1 where their spins are the same. The counts and the mean are over the shells above that have a principal value of 5 MHz or more in HSE06, and the mean is of the changes' sizes, in the principal value whose axis lies nearest to that of HSE06's largest.", "DD-PBE0": {"overlap_of_the_atoms'_spins": 0.96, "shells_with_the_same_sign_of_a": "8 of 8", "same_strongest_shell": true, "mean_change_in_the_largest_principal_value_percent": 5}, "r²SCAN": {"overlap_of_the_atoms'_spins": 0.91, "shells_with_the_same_sign_of_a": "8 of 8", "same_strongest_shell": true, "mean_change_in_the_largest_principal_value_percent": 12}, "PBEsol": {"overlap_of_the_atoms'_spins": 0.76, "shells_with_the_same_sign_of_a": "8 of 8", "same_strongest_shell": true, "mean_change_in_the_largest_principal_value_percent": 28}}, "host_crystal": {"space_group": "P6_3mc", "primitive_cell_Å": ["3.1839 0.0000 0.0000", "-1.5920 2.7574 0.0000", "0.0000 0.0000 5.1846"], "supercell_matrix": [[3, -1, 1], [-2, -3, 2], [1, -2, -2]], "nearest_image_Å": 12.6}, "run_times": ["a rough start in PBEsol or PBEsol+U, an HSE06 relaxation, and the couplings in HSE06 and then in the three other methods, and in PBEsol on a mesh, in VASP (156 atoms): 20,253 s on 32 vCPUs (Intel Xeon)."]}